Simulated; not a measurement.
{"formula": "CoSb2O4", "space_group": "P4_2/m", "property": "electric field gradients and quadrupole couplings", "method": {"name": "r²SCAN+U (U = 2.3 eV on Co)", "program": "dft", "known_error": "In our tests on 74 crystals, none a known magnet or with a U, 83 quadrupole couplings lay typically 10% from the measured ones, but small ones can be far off, and in four salts with nearly degenerate d orbitals Fe's Mössbauer splittings were mostly 1.6 to 3 times too large."}, "notes": ["The gradients are for atoms at rest. Vzz is the tensor's principal value of largest size. A coupling is the size of eQVzz/h, for the isotope's tabulated quadrupole moment Q (Stone, IAEA, INDC(NDS)-0833, 2021). A site's number counts its element's sites in the structure's order.", "Spin–orbit coupling is left out, which can move the gradients at and beside Sb. In our tests it moved some heavy elements' by next to nothing, and Bi's in Bi₂Se₃ by over half.", "The gradients are those of the magnetic state, whose order, uneven filling of the orbitals or slight distortion can give a site a gradient or an asymmetry that the structure's symmetry forbids. Where it makes a site's atoms differ, the largest is given. An NQR line leaves out the hyperfine field of that order, which would split it.", "The remaining notes are on the crystal's structure and ground state.", "In our tests on oxides, the gap in r²SCAN with a U missed measured ones by 0.5 eV on average, and was about as often too wide as too narrow.", "r²SCAN+U can choose the wrong magnetic order, or give one to a crystal that really has none.", "With a U, an order of the d orbitals can distort a crystal far more than it really does."], "caution": "Some of these results are doubtful; see the notes after them.", "structure": {"cell": {"a": 8.542, "c": 5.962}, "sites": [["Co", "4i", 0, 0.5, 0.246], ["Sb", "4j", 0.165, 0.1722, 0], ["Sb", "4j", 0.3348, 0.6784, 0], ["O", "4j", 0.1384, 0.3985, 0], ["O", "4j", 0.3616, 0.904, 0], ["O", "8k", 0.1771, 0.6799, 0.2483]], "relaxed_in": "r²SCAN+U (U = 2.3 eV on Co)", "starting_structure": "a calculated one from the Materials Project"}, "values": {"sites": {"Co": {"Vzz_1e21_V_per_m2": 9.81, "asymmetry": 0.27, "isotope": "59Co", "quadrupole_coupling_size_MHz": 99.7, "highest_NQR_line_MHz": 21.2}, "Sb1": {"Vzz_1e21_V_per_m2": -38.2, "asymmetry": 0.11, "Vzz_axis": "at right angles to c", "isotope": "121Sb", "quadrupole_coupling_size_MHz": 501, "highest_NQR_line_MHz": 150}, "Sb2": {"Vzz_1e21_V_per_m2": -37.9, "asymmetry": 0.14, "Vzz_axis": "at right angles to c", "isotope": "121Sb", "quadrupole_coupling_size_MHz": 498, "highest_NQR_line_MHz": 149}, "O1": {"Vzz_1e21_V_per_m2": 6.68, "asymmetry": 0.11, "isotope": "17O", "quadrupole_coupling_size_MHz": 4.14, "highest_NQR_line_MHz": 1.24}, "O2": {"Vzz_1e21_V_per_m2": 7.24, "asymmetry": 0.16, "isotope": "17O", "quadrupole_coupling_size_MHz": 4.48, "highest_NQR_line_MHz": 1.34}, "O3": {"Vzz_1e21_V_per_m2": 8.88, "asymmetry": 0.81, "isotope": "17O", "quadrupole_coupling_size_MHz": 5.5, "highest_NQR_line_MHz": 1.5}}}, "ground_state": {"method": "r²SCAN+U", "program": "dft", "energy_above_hull_meV_per_atom": 0, "magnetic_order": "antiferromagnetic"}, "notes_on_the_results": {"notes": ["By Löwdin's projections, Sb1's p orbital along the axis of Vzz holds 0.88 electrons, and the two across it 0.54 each on average; Sb2's p orbital along the axis of Vzz holds 0.89 electrons, and the two across it 0.54 each on average. These counts move charge from anions to cations, so they compare only between sites with like neighbours, and to about 0.03 electron. In our tests such counts followed large changes of a gradient, but not always those of about 10%.", "Where the asymmetry is near 1, Vzz's sign and axis say little.", "The remaining notes are on the crystal's structure and ground state.", "The crystal's structure is within 0.1 Å of space group P4_2/mbc.", "The crystal's relaxation began in space group P4_2/mbc with 28 atoms in the primitive cell, and didn't keep that symmetry.", "The electrons with a U may settle in several states, and this is the lowest that a search found in this cell."]}, "run_times": {"this_property": ["r²SCAN+U single point with electric field gradients (28 atoms, 90 k-points, spin-polarised): 42 s on 16 vCPUs (AMD EPYC).", "r²SCAN+U single point (28 atoms, 90 k-points, spin-polarised): 44 s on 16 vCPUs (AMD EPYC).", "Together these used 23 vCPU-minutes."]}}